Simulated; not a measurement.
{"formula": "K3H2Br3", "space_group": "C2/m", "property": "Bader charges", "method": {"name": "r²SCAN+rVV10, with Bader's analysis of the density", "program": "our DFT code", "known_error": "In our tests on over 100 crystals, our DFT code's and VASP's mean charges of an element differed by 0.01 e in the median, and by about 0.3 e at most, in perchlorates, where our DFT code's match a calculation with all the electrons."}, "notes": ["A Bader charge is not an oxidation state: in a salt it's usually smaller, and in an alloy it also counts how the atoms share the space.", "Our own script averages the atoms' charges, and gives any maximum of the density on a bond between two like atoms of a non-metal or metalloid to those atoms.", "The remaining notes are on the crystal's structure and ground state.", "The gap in r²SCAN+rVV10 is typically 20 to 30% too narrow, by our tests."], "values": {"mean_charges_e": {"K": 0.84, "H": -0.01, "Br": -0.84}, "mean_basin_volumes_Å3": {"K": 22.0, "H": 9.1, "Br": 47.7}}, "structure": {"cell": {"a": 6.512, "b": 6.486, "c": 11.949, "beta": 101.75}, "sites": [["K", "2a", 0, 0, 0], ["K", "4i", 0.3943, 0, 0.7222], ["H", "4i", 0.4461, 0, 0.4815], ["Br", "2b", 0, 0.5, 0], ["Br", "4i", 0.1034, 0, 0.2806]], "relaxed_in": "r²SCAN+rVV10", "starting_structure": "a calculated one from the Alexandria database"}, "ground_state": {"method": "r²SCAN+rVV10", "program": "our DFT code", "energy_above_hull_meV_per_atom": 40, "magnetic_order": "none"}, "notes_on_the_results": {"notes": ["The basins leave out 8% of the cell, where the density is under 0.001 electrons per bohr³.", "The remaining notes are on the crystal's structure and ground state.", "The crystal's relaxation began in space group P-1 with 8 atoms in the primitive cell, and ended within 0.03 Å of the higher symmetry of space group C2/m."]}, "run_times": {"this_property": ["Our DFT code, r²SCAN+rVV10 single point with Bader charges (8 atoms, 168 k-points): 18 s on 16 vCPUs (Intel Xeon)."]}}